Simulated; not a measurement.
{"formula": "Rb3EuSi2O7", "space_group": "P6_3/mmc", "property": "effective masses", "method": {"name": "r²SCAN without spin–orbit coupling or phonons, as the bare bands' conductivity masses, averaged over each edge's carriers at 300 K", "program": "The DFT code and BoltzTraP2 26.3.1"}, "notes": ["A carrier's mass is the harmonic mean over directions.", "The distance to the next band is the least at one k-point, among the states within 0.1 eV of the edge.", "A density-of-states mass is that of one band with both spins which would hold as many carriers.", "Spin–orbit coupling on its heavy atoms can change the masses markedly.", "The moments are held in their order, which a real crystal may have lost at 300 K. Another order, even of nearly the same energy, can halve or double a heavy mass.", "The remaining notes are on the crystal's structure and ground state.", "r²SCAN puts Eu's filled 4f levels too high, which narrows the gap of a compound of divalent Eu or closes it, and its volume can be 5% too small. It also binds trivalent Eu too weakly, by about 0.6 eV for each Eu atom beyond its usual error, in our test against measurement.", "Beside the open 4f shell of trivalent Ce, Eu or Yb, the gap in r²SCAN usually opens at the 4f levels, and was 4 to 8 times too narrow in our tests on five oxides.", "r²SCAN can choose the wrong magnetic order, or give one to a crystal that really has none."], "caution": "Some of these results are doubtful; see the notes after them.", "values": {"electron_mass_mₑ": 9.5, "electron_masses_by_direction_mₑ": {"in the ab plane": 8.2, "along c": 14}, "electron_density_of_states_mass_mₑ": 3.8, "effective_density_of_conduction_states_at_300_K_per_cm3": 1.9e+20, "conduction_bottom_at": "Γ", "distance_to_the_next_conduction_band_of_its_spin_eV": 0.0, "distance_to_the_conduction_bottom_of_the_other_spin_eV": 3.53, "hole_mass_mₑ": 11, "hole_masses_by_direction_mₑ": {"in the ab plane": 12, "along c": 9.6}, "hole_density_of_states_mass_mₑ": 9.5, "effective_density_of_valence_states_at_300_K_per_cm3": 7.3e+20, "valence_top_at": "M", "distance_to_the_next_valence_band_of_its_spin_eV": 0.0, "distance_to_the_valence_top_of_the_other_spin_eV": 0.2}, "structure": {"cell": {"a": 5.932, "c": 14.217}, "sites": [["Rb", "2b", 0, 0, 0.25], ["Rb", "4f", "1/3", "2/3", 0.5958], ["Eu", "2a", 0, 0, 0], ["Si", "4f", "1/3", "2/3", 0.1328], ["O", "2c", "1/3", "2/3", 0.25], ["O", "12k", 0.1831, 0.3662, 0.0967]], "relaxed_in": "r²SCAN", "starting_structure": "a guess, made by putting other elements into another crystal's structure, and relaxing or resizing it with learned potentials"}, "ground_state": {"method": "r²SCAN", "program": "dft", "energy_above_hull_meV_per_atom": 0, "magnetic_order": "ferromagnetic", "kind_of_order_is_decided_in_this_method": false}, "notes_on_the_results": {"notes": ["HSE06 puts the valence top at Γ, so the holes' masses may differ from these.", "The gap of these bands, 0.58 eV, is well under HSE06's, 3.25, so their edges may be other states than the real ones, or have other shapes.", "The remaining notes are on the crystal's structure and ground state.", "Its Eu has a moment of about 6 μB, which marks it as trivalent, or nearly so. The real trivalent ion has no moment in its ground state, since its orbital moment, which is left out here, cancels its spin. r²SCAN also puts its one empty majority-spin 4f level at or just above the Fermi level, which closes any real gap or makes it far too narrow.", "The magnetic order is undecided, since the lowest states are too close to rank with confidence.", "The gap depends on the order: in r²SCAN and on the same k-points, another state, with opposed spins and no net moment, has a gap that is 0.07 eV wider."], "on_the_method": {"known_error": "We have no test on magnets or on bands as narrow as its electrons' and holes', whose masses depend strongly on the functional, and whose real carriers often hop as small polarons."}}, "run_times": {"this_property": ["r²SCAN single point with band energies, 6 runs (26 atoms, 147 k-points, spin-polarised): from 12 s (bands at 1 k-point) to 3.0 min (bands at 320 k-points) on 16 vCPUs, summing to 6.3 min.", "BoltzTraP2, band interpolation and Boltzmann transport (26 atoms, 22 bands, 98 irreducible k-points): 5 s on 4 vCPUs (AMD EPYC).", "Together these used 1.7 vCPU-hours."]}}